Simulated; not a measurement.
{"formula": "Ca5Al6O14", "space_group": "Cmc2_1", "property": "Seebeck coefficient against doping and temperature", "of": {"carriers": "electrons"}, "method": {"name": "Boltzmann equation at a constant relaxation time, on HSE06's bands with spin–orbit coupling, as our own script fitted them to its levels and r²SCAN's", "program": "The DFT code and BoltzTraP2 26.3.1", "known_error": "In our only tests with gaps over 1 eV in r²SCAN, on three oxides and TiCoSb, whose gaps reach 2.2 eV, it fell short of all 14 measured coefficients, typically by a third. Our checks add no k-points between the lines that a note describes, so a value can occasionally be off by several times what they show, above all where many bands cross near an edge, as in a supercell."}, "notes": ["Each mass is that of one parabolic band with as many electrons and the same conductivity or Seebeck coefficient.", "The values without an axis are for grains of all orientations side by side.", "While one sign of carrier conducts, the coefficient depends on how the relaxation time changes with energy, and not on its length. The second set of values has scattering in proportion to the density of states, which in doped crystals missed measurements by more, nearly always falling short, and sometimes had the wrong sign.", "The highest power factor is sought among the dopings of 10¹⁷ to 10²¹ per cm³ that give the coefficient the carriers' own sign, and leave the Fermi level within 0.5 eV of the gap.", "Doping only moves the Fermi level in the static crystal's bands, which is crude at 10²¹ per cm³. Phonon drag and polarons are left out, and whether the crystal can be so doped or so heated isn't calculated.", "The remaining notes are on the crystal's structure and ground state.", "The gap in r²SCAN is typically 20 to 30% too narrow, by our tests."], "structure": {"cell": {"a": 11.265, "b": 10.978, "c": 10.284}, "sites": [["Ca", "4a", 0, 0.0246, 0], ["Ca", "8b", 0.1417, 0.3182, 0.0423], ["Ca", "8b", 0.1586, 0.3936, 0.4917], ["Al", "4a", 0, 0.201, 0.3018], ["Al", "4a", 0, 0.4988, 0.7784], ["Al", "8b", 0.1434, 0.1459, 0.7325], ["Al", "8b", 0.2442, 0.0985, 0.2657], ["O", "4a", 0, 0.1272, 0.6737], ["O", "4a", 0, 0.1987, 0.1328], ["O", "4a", 0, 0.3544, 0.3527], ["O", "4a", 0, 0.4929, 0.1093], ["O", "8b", 0.1271, 0.4358, 0.8562], ["O", "8b", 0.1263, 0.1317, 0.3702], ["O", "8b", 0.1593, 0.1488, 0.9015], ["O", "8b", 0.2152, 0.2766, 0.6656], ["O", "8b", 0.2261, 0.0249, 0.6565]], "relaxed_in": "r²SCAN", "starting_structure": "a measured one from the Crystallography Open Database"}, "values": {"net_doping_per_cm3": [1e+18, 1e+19, 1e+20, 1e+21], "seebeck_coefficient_microvolt_per_K": {"300 K": [-387, -198, -60, null], "600 K": [-477, -282, -112, null], "900 K": [-531, -334, -153, null]}, "seebeck_coefficient_with_scattering_by_density_of_states_microvolt_per_K": {"300 K": [-342, -158, -38, null], "600 K": [-430, -237, -77, null], "900 K": [-482, -286, -111, null]}, "seebeck_coefficient_by_axis_microvolt_per_K": {"a": {"300 K": [null, -198, -61, null], "600 K": [-477, -282, -112, null], "900 K": [-531, -334, -153, null]}, "b": {"300 K": [-387, -198, -60, null], "600 K": [-477, -282, -112, null], "900 K": [-531, -334, -153, null]}, "c": {"300 K": [null, null, -60, null], "600 K": [-477, -282, -112, null], "900 K": [-531, -334, -153, null]}}, "conductivity_over_relaxation_time_1e18_per_ohm_m_s": {"300 K": [0.063, 0.63, 6.1, null], "600 K": [0.062, 0.62, 5.9, null], "900 K": [0.06, 0.6, 5.8, null]}, "conductivity_over_relaxation_time_by_axis_1e18_per_ohm_m_s": {"a": {"300 K": [null, 0.64, 6.1, null], "600 K": [0.063, 0.62, 6.0, null], "900 K": [0.061, 0.61, 5.9, null]}, "b": {"300 K": [0.066, 0.65, 6.3, null], "600 K": [0.064, 0.64, 6.2, null], "900 K": [0.062, 0.62, 6.0, null]}, "c": {"300 K": [null, null, 5.7, null], "600 K": [0.059, 0.58, 5.6, null], "900 K": [0.057, 0.57, 5.5, null]}}, "fermi_level_above_the_conduction_band_bottom_eV": {"300 K": [-0.05, 0.02, 0.17, null], "600 K": [-0.16, -0.03, 0.16, null], "900 K": [-0.28, -0.1, 0.14, null]}, "conductivity_mass_in_electron_masses": {"300 K": [0.44, 0.45, 0.47, null], "600 K": [0.46, 0.46, 0.47, null], "900 K": [0.47, 0.47, 0.48, null]}, "seebeck_mass_in_electron_masses": {"300 K": [0.44, 0.44, 0.44, null], "600 K": [0.44, 0.44, 0.45, null], "900 K": [0.45, 0.45, 0.45, null]}, "highest_power_factor_over_relaxation_time_1e10_W_per_m_K2_s": {"300 K": 2.8, "600 K": 7.6, "900 K": 14}, "doping_at_that_power_factor_per_cm3": {"300 K": 3e+19, "600 K": 7e+19, "900 K": 1e+20}, "seebeck_coefficient_at_that_power_factor_microvolt_per_K": {"300 K": -128, "600 K": -134, "900 K": -135}, "gap_of_these_bands_eV": 5.99}, "ground_state": {"method": "r²SCAN", "program": "dft", "energy_above_hull_meV_per_atom": 0, "magnetic_order": "none"}, "notes_on_the_results": {"notes": ["The bands are r²SCAN's, corrected by a fit to HSE06's own levels at 35 k-points. Near the edges the fit misses a point that is left out of it by about 1 meV, on average.", "The bands have a gap of 5.99 eV, against a gap of 4.99 eV in r²SCAN with spin–orbit coupling.", "Within 0.3 eV of their bottom, the conduction bands have minima at Γ (one valley).", "The sums count the calculated bands' states within 1.2 eV of the band edges, with BoltzTraP2's limit on the Fermi function's argument (fd._FD_XMAX) set to 60. For the second set, our script finds the mean squared velocity at each energy in bins of 0.005 meV, on up to eight randomly shifted k-meshes.", "BoltzTraP2 interpolated the bands from 198 k-points that symmetry leaves distinct, and misses further points near the edges by about 2 meV. The crystal's lattice planes lie up to 10.3 Å apart, so each k-point near a band edge was put on a line of 12 across the zone, at right angles to those planes. As a check, the sums were repeated with lines of half as many, and with a Fourier series that is smoother from one line to the next, each time with other random shifts. That changes the given tables of Seebeck coefficients and conductivities by 5% or less, with a coefficient's size taken as at least 86 μV/K and at most 500. Any that it changes by over 5%, or doesn't give, is null, as is an axis's coefficient wherever its conductivity is. So is any mass or power factor that rests on one, or itself changes by over 10%, or whose best doping isn't settled.", "A Seebeck coefficient is also null where the Fermi level would lie over 0.5 eV beyond the gap, which wasn't calculated."]}, "run_times": {"this_property": ["r²SCAN+SOC single point with band energies, 8 runs (50 atoms, 16 k-points): from 58 s (bands at 5 k-points) to 4.5 min (bands at 43 k-points) on 16 vCPUs, summing to 22 min.", "Gaussian-process model of a hybrid's correction to the bands, 3 runs: 2 s each on 4 vCPUs (AMD EPYC), summing to 6 s.", "HSE06+SOC single point with band energies, 5 runs (50 atoms, 8 k-points, bands at 6 k-points, light settings): 9.0 to 12 min each on 32 vCPUs (AMD EPYC), summing to 50 min.", "BoltzTraP2, band interpolation and Boltzmann transport, 3 runs (50 atoms, 66 bands): from 59 s (198 irreducible k-points) to 71 s (142 irreducible k-points) on 4 vCPUs (AMD EPYC), summing to 3.2 min.", "BoltzTraP2, band interpolation and search for valleys (50 atoms, 66 bands, 74 irreducible k-points): 3 s on 4 vCPUs (AMD EPYC).", "Together these used 33 vCPU-hours."]}}